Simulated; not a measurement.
{"formula": "SmCuS2", "space_group": "P2_1/c", "property": "relaxed structure and formation energy", "method": {"name": "r²SCAN", "program": "our DFT code", "known_error": "On compounds of trivalent lanthanides with 4f in the core in our tests, it missed measured volumes by 1.5% and five formation enthalpies by 0.1 eV per atom on average. Its competing phases and elements may have used one too. Put on one zero, their energies agreed within 0.13 meV per atom in nine of ten, but about one magnetic run in fifty ended in another state."}, "notes": ["A learned potential took the relaxation's first steps, and DFT finished it. No distortion of lower symmetry was looked for, except any that an order of spins or orbitals brings, so the crystal may be unstable against one.", "The hull is built from a list of measured and predicted phases of these elements, in the same method. Most of those were relaxed by a learned potential and then loosely by DFT, which in a few left the potential's cell as it was.", "A label such as S1 counts that element's sites, in the structure's order.", "The formation energy is relative to rhombohedral Sm, fcc Cu and orthorhombic S₈.", "Sm is calculated as trivalent, with its 4f electrons held in the core, so their moment and levels are left out. Its PAW file is pslibrary's, regenerated with an added f projector that was set by agreement with VASP.", "Holding 4f in the core leaves false steps in formation energy from one lanthanide to the next. The energy above the hull mostly cancels these steps. A frozen 4f shell overstates the lanthanides' contraction. In our r²SCAN tests against measured cells, insulators' volumes were typically 2% too large with Pr or Nd and 1 to 2% too small with Dy to Tm, against 0.5% too large with Y, La or Lu. Sm's empty 4f level may really lie below the conduction band, and narrow the gap.", "r²SCAN puts Cu's and Ag's filled d levels too high, so such a compound's gap is typically 0.6 to 1.1 eV too narrow, and can close."], "structure": {"cell": {"a": 6.456, "b": 7.105, "c": 6.804, "beta": 97.62}, "sites": [["Sm", "4e", 0.1919, 0.0504, 0.3015], ["Cu", "4e", 0.4209, 0.6586, 0.4462], ["S", "4e", 0.0818, 0.726, 0.498], ["S", "4e", 0.4118, 0.1151, 0.7221]], "relaxed_in": "r²SCAN", "before_relaxation": {"source": "a measured one from the Crystallography Open Database", "space_group": "P2_1/c", "cell": {"a": 6.471, "b": 7.108, "c": 6.78, "beta": 98.35}, "sites": [["Sm", "4e", 0.1932, 0.0514, 0.3028], ["Cu", "4e", 0.4119, 0.6557, 0.4383], ["S", "4e", 0.0783, 0.7281, 0.5003], ["S", "4e", 0.4108, 0.1156, 0.7177]]}}, "values": {"formation_energy_eV_per_atom": -1.621, "energy_above_hull_meV_per_atom": 0, "band_gap_eV": 1.41, "gap_is_direct": true, "least_direct_gap_eV": 1.41, "density_g_per_cm3": 5.97, "volume_Å3_per_atom": 19.33, "magnetic_order_without_4f_moments": "none", "dimensions_of_bonding": 3, "is_polar": false, "nearest_neighbours_Å": {"Cu–S": 2.31, "Sm–S": 2.8}, "neighbours": {"Sm": "7 S at 2.80 to 3.06 Å and 3 Cu (1 at 3.24, 1 at 3.29 and 1 at 3.34 Å)", "Cu": "4 S at 2.31 to 2.47 Å, 1 Cu at 2.54 Å and 3 Sm (1 at 3.24, 1 at 3.29 and 1 at 3.34 Å) [CuS₄ tetrahedron, angles 102 to 117°]", "S1": "1 Cu at 2.31 Å and 4 Sm at 2.80 to 2.87 Å", "S2": "3 Cu (1 at 2.32, 1 at 2.39 and 1 at 2.47 Å) and 3 Sm (1 at 2.84, 1 at 2.86 and 1 at 3.06 Å)"}, "shortest_distances_of_other_pairs_Å": {"Sm–Sm": 3.97}, "lowest_mixture_of_other_formulas": [{"formula": "SmCu3S3", "space_group": "P-31m", "share_of_atoms": 0.583, "formation_energy_eV_per_atom": -1.009, "structure_is_by_analogy": true}, {"formula": "Sm2S3", "space_group": "Pnma", "share_of_atoms": 0.417, "formation_energy_eV_per_atom": -2.403, "structure_is_from": "the Materials Project"}], "energy_above_that_mixture_meV_per_atom": -31}, "measured": ["Measured at an unlisted temperature: a = 6.471 Å, b = 7.108 Å, c = 6.780 Å and β = 98.35° (Journal of Solid State Chemistry 177, 1388, 2004; COD 1534063). The relaxed volume is 0.3% larger. In the measured cell, the relaxed fractional coordinates put every atom within 0.08 Å of its measured place.", "Measured: volume 19.29 Å³/atom (diffraction).", "Measured: volume 19.28 Å³/atom (diffraction)."], "notes_on_the_results": {"notes": ["Through its 7 S, Sm shares edges with 7 Sm and 4 Cu, and corners with 4 Sm and 5 Cu. Through its 4 S, Cu shares edges with 4 Sm and 1 Cu, and corners with 5 Sm and 4 Cu (Cu–S–Cu 101 to 151°).", "Learned potentials relaxed some other structures of this formula and put them higher, and DFT didn't calculate them, so one may still be lower. The nearest are in space groups Pnma and P2_12_12_1, and are estimated to lie about 40 and 40 meV per atom higher.", "The relaxed crystal is itself among the listed phases, one from the Materials Project, and the Materials Project or the COD lists a sample in its space group.", "No moments survive from a start with parallel spins.", "The band gap is direct, at Γ."]}, "run_times": {"relaxation_and_ground_state": ["Our DFT code, r²SCAN single point (16 atoms, 36 k-points, spin-polarised): 17 s on 4 vCPUs (AMD EPYC).", "Our DFT code, r²SCAN single point (16 atoms, 126 k-points): 12 s on 16 vCPUs (AMD EPYC).", "Our DFT code, r²SCAN relaxation (16 atoms, 36 k-points, 6 steps): 13 s on 16 vCPUs (AMD EPYC).", "Our DFT code, r²SCAN single point with band energies (16 atoms, 36 k-points, bands at 88 k-points): 9 s on 16 vCPUs (AMD EPYC).", "Our DFT code, r²SCAN single point with band energies (16 atoms, 36 k-points, bands at 5 k-points): 15 s on 4 vCPUs (AMD EPYC).", "Together these used 11 vCPU-minutes."]}}